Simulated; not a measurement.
{"formula": "Tb4GaSbS9", "space_group": "Aea2", "property": "an insulator's band gap by Slater's half-occupation idea, a semilocal stand-in for GW", "method": {"name": "the DFT-1/2 method, starting from the crystal as relaxed in r²SCAN", "program": "VASP 6.6.1; Quantum ESPRESSO 7.5 for the free atoms' tabulated potentials", "run_in": "PBEsol-1/2", "in_general": "Ferreira, Marques and Teles's method (2008) adds to PBEsol the change in an atom's potential on losing half an electron, cut off to give the widest gap. It is self-consistent, without spin–orbit coupling. Against Tran and Blaha's measured gaps (2017), ours average 0.3 eV too wide for 32 semiconductors (at worst 1.0), and too narrow for five wide-gap oxides (0.5), seven wide-gap halides (1.0), and copper(I) oxide and halides (0.9). Quantum ESPRESSO's atomic code gives that change in the potential, and VASP the levels. Our own scripts trim the change, add it to the PAW data, choose the shells and radii, and find the band edges.", "caveats": ["Its base functional and its rule for d shells were kept here partly because the alternatives overshot measured gaps further, and this crystal may have been among those compared.", "Our PAW files hold the 4f electrons of Tb in the core, as those of a trivalent ion, so its 4f moments and levels are left out unless a method treats that shell by name."]}, "values": {"band_gap_in_PBEsol-1/2_in_eV": 3.26, "excess_of_the_least_direct_gap_over_the_band_gap_in_PBEsol-1/2_in_eV": 0.01}, "structure": {"cell": {"a": 13.535, "b": 13.895, "c": 14.151}, "sites": [["Tb", "8b", 0.0997, 0.1719, 0], ["Tb", "8b", 0.104, 0.1096, 0.4526], ["Tb", "8b", 0.1857, 0.1661, 0.7187], ["Tb", "8b", 0.1878, 0.3904, 0.4916], ["Ga", "8b", 0.0906, 0.3949, 0.2272], ["Sb", "8b", 0.114, 0.4207, 0.7635], ["S", "4a", 0, 0, 0.0078], ["S", "4a", 0, 0, 0.6349], ["S", "8b", 0.0125, 0.1927, 0.8199], ["S", "8b", 0.0694, 0.2538, 0.5751], ["S", "8b", 0.0816, 0.0941, 0.2561], ["S", "8b", 0.0997, 0.4093, 0.9361], ["S", "8b", 0.1886, 0.3011, 0.1324], ["S", "8b", 0.1972, 0.4867, 0.3154], ["S", "8b", 0.2444, 0.2324, 0.3868], ["S", "8b", 0.2466, 0.0579, 0.0711]], "relaxed_in": "r²SCAN", "starting_structure": "a measured one from the Crystallography Open Database"}, "notes_on_the_results": {"notes": ["Band gap in PBEsol-1/2, by VASP, on the structure that r²SCAN gave: 3.26 eV, indirect, from a point near k = (0, 0, 0.67) to the zone-boundary point k = (0, 0, 1). At their nearest, the two edges' k-points lie 0.15 Å⁻¹ apart. The least direct gap is 3.27 eV, at the zone-boundary point k = (0, 0, 1). Here k is in the reciprocal axes of the conventional cell.", "In plain PBEsol, the valence top's projection on the atoms' orbitals is 82% S p. Half an electron was taken from S 3p.", "The radius was scanned on a coarser k-mesh, where plain PBEsol gives a gap of 2.14 eV. With S 3p's potential cut off at 1.57, 1.83 and 2.14 Å, the gap is 3.11, 3.26 and 3.08 eV, so 1.82 Å was taken, at the peak of a curve through those.", "With the correction, the projection is 89% S p at the valence top, and 34% Tb d, 17% Sb p, 17% S p and 12% Ga s at the conduction bottom.", "Band gap in r²SCAN itself, by our DFT code in the ground state: 2.60 eV, indirect, from a point near k = (0.35, 0.03, 0) to the zone-boundary point k = (0, 0, 1)."]}, "run_times": {"this_calculation": ["VASP, PBEsol-1/2 ground state and band-edge search, with the coarser runs that choose the correction (60 atoms, 8 k-points): 1.8 h on 60 vCPUs (AMD EPYC)."]}}